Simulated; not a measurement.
{"formula": "Rb2Rh(NO3)5·H2O", "space_group": "P-1", "property": "effective masses", "method": {"name": "r²SCAN without spin–orbit coupling or phonons, as the bare bands' conductivity masses, averaged over each edge's carriers at 300 K", "program": "The DFT code and BoltzTraP2 26.3.1"}, "notes": ["A carrier's mass is the harmonic mean over directions.", "The distance to the next band is the least at one k-point, among the states within 0.1 eV of the edge.", "A density-of-states mass gives the effective density of states at 300 K, and can lie under the conductivity mass where a band isn't parabolic.", "Values are capped at 50 mₑ. A heavier mass is only rough, and the interpolation's noise can make it far too light.", "Coordinates of k are in the reciprocal axes of the conventional cell.", "The remaining notes are on the crystal's structure and ground state.", "In our tests on compounds of Rh, Ir, Pd, Pt or Au with oxygen or a halogen, the gap in r²SCAN was typically 30 to 50% narrower than HSE06's, which may itself be too wide."], "caution": "Some of these results are doubtful; see the notes after them.", "structure": {"cell": {"a": 7.293, "b": 8.622, "c": 11.991, "alpha": 80.48, "beta": 72.89, "gamma": 74.61}, "sites": [["Rb", "2i", 0.0185, 0.1844, 0.3068], ["Rb", "2i", 0.4593, 0.2762, 0.9041], ["Rh", "1a", 0, 0, 0], ["Rh", "1h", 0.5, 0.5, 0.5], ["N", "2i", 0.0112, 0.1944, 0.7709], ["N", "2i", 0.125, 0.6598, 0.9431], ["N", "2i", 0.313, 0.4476, 0.3245], ["N", "2i", 0.3677, 0.8496, 0.4373], ["N", "2i", 0.4056, 0.9075, 0.8461], ["H", "2i", 0.1849, 0.4208, 0.5454], ["H", "2i", 0.2339, 0.3809, 0.6674], ["O", "2i", 0.0154, 0.2077, 0.0525], ["O", "2i", 0.0346, 0.7742, 0.3223], ["O", "2i", 0.0732, 0.91, 0.1531], ["O", "2i", 0.1173, 0.5586, 0.8843], ["O", "2i", 0.1281, 0.2543, 0.7957], ["O", "2i", 0.2069, 0.3782, 0.4072], ["O", "2i", 0.2316, 0.4641, 0.6004], ["O", "2i", 0.25, 0.9776, 0.4627], ["O", "2i", 0.2518, 0.6428, 0.9948], ["O", "2i", 0.2952, 0.9757, 0.9423], ["O", "2i", 0.303, 0.461, 0.2235], ["O", "2i", 0.3302, 0.8748, 0.7775], ["O", "2i", 0.3628, 0.7323, 0.5233], ["O", "2i", 0.4165, 0.1174, 0.1649], ["O", "2i", 0.4425, 0.5132, 0.343], ["O", "2i", 0.4849, 0.8256, 0.3418]], "relaxed_in": "r²SCAN", "starting_structure": "a calculated one from the Materials Cloud three-dimensional crystals database, as copied in the data set Massive Atomic Diversity"}, "values": {"electron_mass_mₑ": "over 50", "electron_masses_by_direction_mₑ": {"at 2° from [11−1]": "over 50", "at 8° from [111]": "over 50", "at 14° from [1−10]": "over 50"}, "electron_density_of_states_mass_mₑ": 19, "effective_density_of_conduction_states_at_300_K_per_cm3": 2e+21, "conduction_bottom_at": "Γ", "distance_to_the_next_conduction_band_eV": 0.06, "hole_mass_mₑ": "over 50", "hole_masses_by_direction_mₑ": {"at 8° from a": "over 50", "at 7° from b": "over 50", "normal to the ab plane": "over 50"}, "hole_density_of_states_mass_mₑ": 21, "effective_density_of_valence_states_at_300_K_per_cm3": 2.4e+21, "valence_top_at": "zone-boundary point k = (0, 0.5, 0.5)", "distance_to_the_next_valence_band_eV": 0.02}, "ground_state": {"method": "r²SCAN", "program": "dft", "energy_above_hull_meV_per_atom": 0, "magnetic_order": "none"}, "notes_on_the_results": {"notes": ["Electrons, whose edge lies at Γ: 62 mₑ at 2° from [11−1], 440 at 8° from [111] and 510 at 14° from [1−10], with a harmonic mean of 150. Their density-of-states mass, with all bands and valleys, is 18.7 mₑ. At the edge's own wavevector, the next band lies 0.10 eV higher. Among the states within 0.1 eV of the edge, that vertical distance falls to about 0.06 eV.", "Holes, whose edge lies at the zone-boundary point k = (0, 0.5, 0.5): 120 mₑ at 8° from a, 390 at 7° from b and 5400 normal to the ab plane, with a harmonic mean of 280. Their density-of-states mass, with all bands and valleys, is 21.1 mₑ. At the edge's own wavevector, the next band lies 0.05 eV lower. Among the states within 0.1 eV of the edge, that vertical distance falls to about 0.02 eV."], "on_the_method": {"known_error": "We have no test on bands as narrow as its electrons' and holes', whose masses depend strongly on the functional, and whose real carriers often hop as small polarons."}}, "run_times": {"this_property": ["r²SCAN single point with band energies, 5 runs (52 atoms, 18 k-points): from 12 s (bands at 1 k-point) to 91 s (bands at 320 k-points) on 16 vCPUs (AMD EPYC), summing to 3.9 min.", "BoltzTraP2, band interpolation and Boltzmann transport (52 atoms, 9 bands, 46 irreducible k-points): 4 s on 4 vCPUs (AMD EPYC).", "Together these used 62 vCPU-minutes."]}}